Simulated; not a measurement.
{"formula": "TbGa3", "space_group": "Pm-3m", "property": "electric field gradients and quadrupole couplings", "method": {"name": "r²SCAN", "program": "our DFT code", "known_error": "In our tests on 74 crystals, 83 quadrupole couplings of various elements lay typically 10% from the measured ones, and within 25% four times in five, though small ones can be far off."}, "notes": ["The gradients are for atoms at rest. Vzz is the tensor's principal value of largest size. A coupling is the size of eQVzz/h, for the isotope's tabulated quadrupole moment Q (Stone, IAEA, INDC(NDS)-0833, 2021).", "In our tests on five metals of lanthanides with 4f in the core, each relaxed in both codes, our DFT code's and VASP's gradients at atoms other than the lanthanide and Pt differed by up to a quarter, and small ones and their asymmetries by more.", "Any hyperfine field from the 4f moments of Tb is left out.", "The remaining notes are on the crystal's structure and ground state.", "A real form can lie above another if it is made at high pressure or temperature. DFT can also misrank two forms, as r²SCAN puts rutile above anatase, and hcp Co above bcc.", "Tb is calculated as trivalent, with its 4f electrons held in the core, so their moment and levels are left out. Its PAW file is pslibrary's, regenerated with an added f projector that was set by agreement with VASP."], "caution": "The crystal's structure or ground state is in some doubt; see the notes after the results.", "structure": {"cell": {"a": 4.246}, "sites": [["Tb", "1a", 0, 0, 0], ["Ga", "3c", 0, 0.5, 0.5]], "relaxed_in": "r²SCAN", "starting_structure": "a calculated one from the Materials Project"}, "values": {"sites": {"Tb": {"Vzz_1e21_V_per_m2": 0.0}, "Ga": {"Vzz_1e21_V_per_m2": 7.4, "asymmetry": 0.0, "Vzz_axis": "along ⟨100⟩", "isotope": "69Ga", "quadrupole_coupling_size_MHz": 30.6, "highest_NQR_line_MHz": 15.3}}}, "ground_state": {"method": "r²SCAN", "program": "our DFT code", "energy_above_hull_meV_per_atom": 44, "magnetic_order_without_4f_moments": "none"}, "notes_on_the_results": {"notes": ["Among the atoms of Ga, Vzz lies along 3 different directions.", "By Löwdin's projections, Ga's p orbital along the axis of Vzz holds 0.55 electrons, and the two across it 0.71 each on average. These counts move charge from anions to cations, so they compare only between sites with like neighbours, and to about 0.03 electron. In our tests an imbalance of under 0.2 electron followed the gradient poorly.", "The remaining notes are on the crystal's structure and ground state.", "The crystal lies 44 meV per atom above another structure of this formula, one from the Materials Project in space group P6_3/mmc."]}, "run_times": {"this_property": ["Our DFT code, r²SCAN single point with electric field gradients, 2 runs (4 atoms): 8 s (5,324 k-points) and 16 s (13,500 k-points) on 4 vCPUs (AMD EPYC).", "Our DFT code, r²SCAN single point (4 atoms, 2,916 k-points): 7 s on 4 vCPUs (AMD EPYC).", "Together these used 2.1 vCPU-minutes."]}}